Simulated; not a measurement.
{"formula": "Cu3Zn4Ga", "space_group": "Pmma", "property": "optical response and colour of a metal", "method": {"name": "r²SCAN", "program": "dft", "known_error": "In our tests on 21 metals, its reflectance near 633 nm missed the measured one by 4 percentage points in the median, but by 19 to 28 in copper, TiN and AuAl₂, and in an earlier test by 38 in VN."}, "notes": ["The spectrum is that of independent particles, without local fields or spin–orbit coupling. The free electrons' damping isn't calculated, but taken as 0.1 eV. The transitions between bands are smeared by 0.1 eV, and their lifetimes, which would smooth peaks and dips, are left out.", "A reflectance is a flat surface's at normal incidence, and the colour is that of its mirror reflection in daylight. They and ε are means over polarisations. The film is free-standing and has that mean ε, and the sunlight is AM1.5G. The sphere is far smaller than the wavelength, and a value for a range is a mean over photon energy.", "r²SCAN puts the filled d bands of Cu too high, so any transitions from them begin too low, in a true metal by some tenths of an eV.", "The lowest plasmon is taken as the first energy at which ε₁ rises through zero with an ε₂ under 2, or under 5 if that zero is sharp. The strongest peak of energy loss can lie far higher. Over 8 eV ε₁ often grazes zero, so the plasmon can be many eV wide, and another zero could have counted. Its energy hasn't been tested against measurement."], "structure": {"cell": {"a": 8.487, "b": 5.363, "c": 4.579}, "sites": [["Cu", "2a", 0, 0, 0], ["Cu", "2e", 0.25, 0, 0.339], ["Cu", "2f", 0.25, 0.5, 0.3315], ["Zn", "4h", 0, 0.2426, 0.5], ["Zn", "4k", 0.25, 0.2413, 0.8378], ["Ga", "2b", 0, 0.5, 0]], "relaxed_in": "r²SCAN", "starting_structure": "a calculated one from the Alexandria database"}, "values": {"unscreened_plasma_energy_of_free_electrons_eV": 7.45, "least_unscreened_plasma_energy_over_polarisations_eV": 6.87, "polarisation_of_plasmon_and_onset": "along a", "lowest_plasmon_eV": 13.88, "interband_onset_eV": null, "reflectance_percent": {"450 nm": 75, "550 nm": 70, "633 nm": 68, "650 nm": 68}, "permittivity_at_633_nm": {"ε1": -13, "ε2": 30}, "interband_ε2": {"0.5 eV": 96, "0.75 eV": 50, "1 eV": 27, "1.25 eV": 20, "1.5 eV": 21, "2 eV": 29, "3 eV": 11, "5 eV": 6.2}, "plasmonic_quality_−ε1/ε2_at_633_nm": 0.42, "colour_CIELAB": {"L*": 87, "a*": 0, "b*": -3, "C*": 3}, "sunlight_absorbed_by_an_opaque_piece_percent": 24, "daylight_through_a_10_nm_film_percent": 13, "width_of_hyperbolic_range_eV": 0.0, "absorption_of_a_small_sphere_in_water_um2_per_um3": {"400 to 700 nm": 9.5, "700 to 1350 nm": 3.6}, "mean_interband_ε2_from_800_to_2500_nm": 36}, "ground_state": {"method": "r²SCAN", "program": "dft", "energy_above_hull_meV_per_atom": 64, "magnetic_order": "none"}, "notes_on_the_results": {"notes": ["The free electrons' plasma energy is 7.45 eV (8.2 along a, 7.2 along b and 6.9 along c). The plasmon is given for light polarised along a, where the crystal conducts best. With the transitions between bands, the lowest plasmon lies at 13.88 eV, where that polarisation's ε₁ rises through zero and ε₂, with the free electrons' part, is 0.99.", "Up to 8 eV, the mean ε₂ of the transitions between bands has a local peak of 30 at 1.9 eV. For light polarised along a, the ε₂ of the transitions between bands is already over 1 at 0.3 eV, the lowest energy that is looked at, so no onset is given. A clear window, in which it stays under 1 just above the plasmon, is looked for only where the plasmon lies under 5 eV.", "At 633 nm, depending on the polarisation, it reflects 69% along a, 66% along b and 70% along c, a contrast of 4 points.", "The absorption of a small sphere of it in water has no strong, clear peak between 0.5 and 5 eV, but rises to 81 μm² per μm³ by 5 eV. The sphere's plasmon needs ε₁ near −3.5 and a small ε₂."]}, "run_times": {"this_property": ["r²SCAN single point with independent-particle optics (16 atoms, 288 k-points, 144-point k-mesh for the optics, 186 bands, k·p interpolation between the k-points): 4.5 min on 4 vCPUs (Intel Xeon)."]}}